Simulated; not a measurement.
{"formula": "Y2Au4Zn3Al", "space_group": "P-4m2", "property": "plasma frequency and Fermi velocity", "method": {"name": "r²SCAN", "program": "The DFT code and BoltzTraP2 26.3.1", "known_error": "In our tests on 28 metals, its plasma frequencies missed the measured ones by 13% in the median and were mostly too high, most of all in the magnets Fe and FeSn, at 1.7 and 2.6 times the measured."}, "notes": ["BoltzTraP2 interpolated the bands from 693 irreducible k-points. The sums over the Fermi surface are at 300 K, without spin–orbit coupling. The plasma frequency is Drude's, unscreened. All electrons are taken to have one mean free path λ, which isn't calculated. Correlations that make electrons heavier are left out."], "values": {"plasma_frequency_eV": 4.97, "rms_fermi_velocity_1e5_m_per_s": 6.31, "resistivity_times_mean_free_path_1e-16_ohm_m2": 13.3, "lowest_plasma_frequency_eV": 2.59, "highest_plasma_frequency_eV": 5.8, "resistivity_times_mean_free_path_along_best_axis_1e-16_ohm_m2": 9.8, "resistivity_times_mean_free_path_along_worst_axis_1e-16_ohm_m2": 45.8}, "structure": {"cell": {"a": 4.205, "c": 10.942}, "sites": [["Y", "2g", 0, 0.5, 0.2537], ["Au", "1a", 0, 0, 0], ["Au", "1b", 0.5, 0.5, 0], ["Au", "2g", 0, 0.5, 0.637], ["Zn", "1c", 0.5, 0.5, 0.5], ["Zn", "2g", 0, 0.5, 0.8636], ["Al", "1d", 0, 0, 0.5]], "relaxed_in": "r²SCAN", "starting_structure": "a calculated one from the Alexandria database"}, "ground_state": {"method": "r²SCAN", "program": "dft", "energy_above_hull_meV_per_atom": 56, "magnetic_order": "none"}, "notes_on_the_results": {"notes": ["The plasma frequency is 5.80 eV in the ab plane and 2.59 along c, with a root mean square of 4.97. On their own k-mesh, these sums have 0.46 states per eV and atom at the Fermi level.", "The resistivity times λ is 9.80 × 10⁻¹⁶ Ω m² in the ab plane and 45.8 along c, with a harmonic mean of 13.3."]}, "run_times": {"this_property": ["r²SCAN single point with band energies (10 atoms, 256 k-points, bands at 50 k-points): 24 s on 4 vCPUs (AMD EPYC).", "r²SCAN single point with band energies, 6 runs (10 atoms, 256 k-points): from 12 s (bands at 115 k-points) to 29 s (bands at 320 k-points) on 16 vCPUs, summing to 2.3 min.", "BoltzTraP2, band interpolation and Boltzmann transport, 4 runs (10 atoms): from 8 s (10 bands, 50 irreducible k-points) to 12 s (10 bands, 693 irreducible k-points) on 4 vCPUs (AMD EPYC), summing to 38 s.", "Together these used 41 vCPU-minutes."]}}